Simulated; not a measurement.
{"fragment": "Al(CH3CH(CH2)CH3)(CH3CH(CH3)O)", "formula": "AlC7H16O", "abbreviations": {"CH3CH(CH2)CH3": "isobutyl, C4H9"}, "face": "Al₃Ti(110)", "about": "Part of a network of reactions for the thermal atomic layer deposition of Al3Ti on itself. The slab was cut from the crystal at rev-vdW-DF2's lattice (a = 3.833, c = 8.610 Å), and is 8.1 Å thick, with its lowest 57% of atoms held and Al outermost. In rev-vdW-DF2 it had the lowest surface energy of 23 endings of 9 low-index faces that aren't polar, each in its smallest cell, at chemical potentials midway between those of the film's equilibria with its two neighbouring solids. In rev-vdW-DF2's tests of this slab with Cl, CO and an adatom, a finer k-mesh than the energies' moved an energy of adsorption by up to 0.03 eV (1.9%), a wider cell (where the site was the same) by 0.007 eV (0.5%), and more held layers by 0.07 eV (4.5%), where the percentages are of those energies' mean size.", "method": "Plane-wave PAW DFT. rev-vdW-DF2 made the structures and vibrations, from starts that learned potentials proposed, and r²SCAN+rVV10, optB88-vdW and RPBE are single points on those structures. optB88-vdW is close kin to rev-vdW-DF2, so their agreement shows little, and RPBE has no dispersion, so it binds large fragments too weakly. A star marks what is adsorbed. Each fragment is alone in its cell on a clean face, where a film that grows is crowded and rough. Energies are electronic, with no zero-point energy unless they say so. The slab is Al66Ti18, with its lowest 48 atoms held, in a cell of 1.40 nm² by 27.5 Å, with a dipole correction. Its k-mesh is 2×2 shifted for structures and 3×3 shifted for energies, which are extrapolated from a Gaussian smearing of 0.2 eV. Each energy had a search for lower electronic states. rev-vdW-DF2's also tested for a magnet, and the other methods have spin only where it found one. Free molecules and solids were relaxed in rev-vdW-DF2 too, in cells and meshes of their own, and each method has one cutoff for them and the slab. Atoms count as bonded within 1.22 times the sum of their covalent radii plus 0.1 Å, and hollows of different stacking aren't told apart. Wavenumbers are with the slab held still, so by the reduced mass the stretch of a bond to one of its atoms is too low, by up to about half where that atom is much the lighter.", "search": "The learned potential PET-MAD relaxed 112 starts, which were made by docking it at random sites. It then tried 96 changes to the lowest. Another learned potential relaxed 144 more starts. DFT relaxed 5 of the proposed structures.", "known_errors": ["Against 9 binding energies of H, O and small molecules on Ru, Rh and Ir, derived from measurements, the mean absolute error was 0.33 eV (29% of the mean size) in rev-vdW-DF2, 0.49 (43%) in r²SCAN+rVV10, 0.33 (29%) in optB88-vdW and 0.29 (25%) in RPBE. In rev-vdW-DF2, all of them were too strong. RPBE's error is mostly that of NH₃ and two alkanes, which it binds too weakly or not at all. In rev-vdW-DF2, 7 differences between them of over 0.2 eV (0.61 on average) were 25% off, and 100% had the right sign. So rev-vdW-DF2 missed our pass mark (0.2 eV and 25%, with differences under 50% off and 85% right in sign). Trends between faces are barely tested. No measured case had a halogen, a precursor or a large ligand, or was on Mo or a compound.", "In all 26 whole reactions that were checked against tabulated enthalpies (of metal halides, carbonyls and RuO₄), all four methods put the way from the gaseous precursor to the film too far uphill, by a mean 1.6 to 1.9 eV a molecule (47% to 57% of the mean size). Their spread doesn't show this error, and how it's shared among the steps is unknown.", "A random 75 early fragments were searched again, about three times as hard and from another seed. In rev-vdW-DF2 that found a state over 0.1 eV lower (3% of a mean formation energy) in 6 of them, by at most 0.8 eV. The larger ones among them had had about 50 to 65 starts on PET-MAD, where later ones have 112."], "first_starts_that_became_something_else_on_PET-MAD": {"Al(CH3CH(CH3)O)* + CH3CH(CH2)CH3*": 1, "Al(CH3CH(CH2)CH3)* + CH3CH(CH3)O*": 1}, "formation_energy_eV": {"reaction": "Al(solid) + 7 CH4(g) + H2O(g) → Al(CH3CH(CH2)CH3)(CH3CH(CH3)O)* + 7 H2(g)", "rev-vdW-DF2": 1.97, "r²SCAN+rVV10": 2.43, "optB88-vdW": 1.68, "RPBE": 4.31, "range": "2.63 eV, 101% of their mean size (0.75 eV without RPBE)", "signs": "agree"}, "in_rev-vdW-DF2": {"bonded": "Al to 4 Al and 1 Ti; O to 1 Al", "bonds_to_the_slab_Å": {"Al1–Ti(s)": [2.72], "Al1–Al(s)": [2.82, 2.88, 3.01, 3.11], "O25–Al(s)": [1.89]}, "own_bonds_Å": {"Al1–C2": 2.0, "C2–C5": 1.54, "C5–C7": 1.53, "C5–C11": 1.53, "C15–C19": 1.52, "C19–C21": 1.52, "Al1–O25": 1.88, "C19–O25": 1.46}, "bader_charge_e": -0.51, "bader_charges_e": {"Al1": 1.23, "C2": -0.67, "C5": 0.08, "C7": 0.02, "C11": 0.02, "C15": 0.01, "C19": 0.45, "C21": 0.03, "O25": -1.46}, "work_function_eV": {"clean": 4.3, "with_it": 3.85}, "d_band_centre_of_the_bonded_atoms_when_clean_eV": 1.23, "largest_move_of_a_slab_atom_Å": 0.16, "poses_and_their_eV_above_it_on_the_structures_mesh": [["Al to 4 Al and 1 Ti; O to 1 Al", 0.0], ["Al to 4 Al and 1 Ti; O to 1 Al", 0.08]], "structure_Å": "Al1 0.00 0.00 1.45; C2 0.93 -0.74 3.05; H3 0.41 -0.49 4.00; H4 0.87 -1.85 2.97; C5 2.41 -0.33 3.15; H6 2.86 -0.36 2.14; C7 2.55 1.11 3.67; H8 3.60 1.43 3.66; H9 2.18 1.18 4.70; H10 1.98 1.82 3.05; C11 3.22 -1.30 4.03; H12 3.17 -2.32 3.63; H13 4.28 -1.00 4.08; H14 2.82 -1.32 5.05; C15 -2.77 0.34 3.44; H16 -2.04 -0.40 3.80; H17 -3.33 -0.09 2.59; H18 -3.49 0.54 4.25; C19 -2.08 1.63 3.02; H20 -2.85 2.34 2.65; C21 -1.28 2.29 4.13; H22 -0.79 3.20 3.76; H23 -1.95 2.57 4.96; H24 -0.51 1.61 4.52; O25 -1.21 1.37 1.88; Ti(s) 0.03 -0.14 -1.26; Al(s) -1.35 -2.27 0.00; Al(s) 1.41 2.01 -0.07; Al(s) 1.41 -2.32 -0.06; Al(s) -1.42 2.05 0.13"}, "run_times": ["a search for a fragment's poses with the learned potential PET-MAD (109 atoms): 1,258 s on 16 vCPUs (Intel Xeon).", "relaxations with a learned potential, and not DFT (109 atoms): 20 s on one shared H100.", "rev-vdW-DF2 relaxation of a slab, 6 runs (84 to 109 atoms): 22 to 476 s each on 16 vCPUs (AMD EPYC, Intel Xeon).", "rev-vdW-DF2 single point on a slab, with a search for lower electronic states, 3 runs (84 to 109 atoms): 15 to 946 s each on 16 vCPUs (AMD EPYC, Intel Xeon).", "r²SCAN+rVV10 single point on a slab, with a search for lower electronic states, 2 runs (84 to 109 atoms): 85 to 113 s each on 16 vCPUs (AMD EPYC).", "optB88-vdW single point on a slab, with a search for lower electronic states, 2 runs (84 to 109 atoms): 29 to 168 s each on 16 vCPUs (AMD EPYC, Intel Xeon).", "RPBE single point on a slab, with a search for lower electronic states, 2 runs (84 to 109 atoms): 21 to 96 s each on 16 vCPUs (AMD EPYC, Intel Xeon).", "rev-vdW-DF2 force constants of an adsorbate by finite differences in the DFT code, 5 runs (109 atoms): 419 to 1,307 s each on 16 vCPUs (AMD EPYC, Intel Xeon)."]}